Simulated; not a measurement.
{"formula": "CdAs2", "space_group": "I4_122", "property": "lattice thermal conductivity", "of": {"temperature_K": 600}, "method": {"name": "the phonons' Boltzmann equation with three-phonon, four-phonon and isotope scattering, and wave-like tunnelling between branches, on forces from r²SCAN+rVV10", "program": "The DFT code, phono3py 4.13 and FourPhonon 1.3, with our own scripts for the force constants", "known_error": "In our test of r²SCAN near 300 K on 7 crystals with such strongly damped phonons, it was typically a factor of 1.4 from the measured value, and mostly too low."}, "notes": ["The conductivity is a mean over directions, for the perfect lattice as it is at 0 K, whether or not that survives to this temperature.", "The force constants were fitted to the forces in 156 randomly displaced supercells, with Born charges found by perturbation theory with r²SCAN.", "The strongest bonds set the cubic forces' share, which says little of a loosely held atom.", "The carriers' medians are weighted by the heat that each mode carries, and that of the free path needn't be the product of the other two. These medians follow whichever modes still carry the heat, so more scattering can raise them.", "The carriers' speed along a direction is only its part that way, and the figures that name no direction are of the mean.", "Branches are counted from the lowest at each wavevector.", "The phonons' mesh has 2,106 wavevectors, and a listed mode's share of the heat is that of all its equivalent wavevectors together. The modes nearest Γ also stand for the longer waves that the mesh misses, so their shares, and those of the lowest frequencies, depend on the mesh. The four-phonon rates are sampled at random, so the lifetime and share of a mode that is scattered mostly that way can be far off.", "Tunnelling between branches is in the conductivity, and is left out of the shares of the heat and of the medians. Tunnelling isn't calculated again for any figure in grains, with one isotope or without four-phonon scattering.", "The grains' walls are taken to scatter every phonon.", "Wavevectors q are in the reciprocal axes of the conventional cell."], "caution": "Some of these results are doubtful; see the notes after them.", "values": {"conductivity_W_per_m_K": 1.7, "conductivity_by_axis_W_per_m_K": {"a": 1.3, "b": 1.3, "c": 2.6}, "isotopically_pure_conductivity_W_per_m_K": 1.7, "conductivity_in_100_nm_grains_W_per_m_K": 1.2, "lattice_thermal_diffusivity_mm2_per_s": 1.1, "isochoric_heat_capacity_MJ_per_m3_K": 1.64, "heat_carriers": {"median_free_path_nm": 27, "median_speed_km_per_s": 1.9, "median_lifetime_ps": 13, "percent_of_heat_capacity_that_carries_half_the_heat": 0.8}, "heat_carriers_along_the_best_direction": {"median_speed_km_per_s": 1.7, "median_lifetime_ps": 7.3, "percent_of_heat_capacity_that_carries_half_the_heat": 0.91}, "heat_carriers_along_the_worst_direction": {"median_speed_km_per_s": 1.5, "median_lifetime_ps": 18, "percent_of_heat_capacity_that_carries_half_the_heat": 0.24}, "frequency_below_which_heat_is_carried_cm-1": {"50%": 30, "90%": 95}, "percent_of_heat_by_frequency_cm-1": {"0 to 20": 30, "20 to 40": 32, "40 to 60": 13, "60 to 80": 8, "80 to 100": 8, "100 to 120": 5, "over 120": 3}, "percent_of_heat_by_branch": {"1": 30, "2": 26, "3": 20, "4": 3, "5": 4, "6": 4, "7 to 18": 13}, "modes_that_carry_the_most_heat": [{"branch": 1, "at": "q = (1/9, 0, 1/13)", "equivalent_wavevectors": 8, "frequency_cm-1": 13, "speed_km_per_s": 1.9, "lifetime_ps": 130, "percent_of_heat": 5.2}, {"branch": 3, "at": "q = (1/9, 0, 0)", "equivalent_wavevectors": 4, "frequency_cm-1": 14, "speed_km_per_s": 3.0, "lifetime_ps": 75, "percent_of_heat": 3.9}, {"branch": 1, "at": "q = (1/9, 0, 0)", "equivalent_wavevectors": 4, "frequency_cm-1": 11, "speed_km_per_s": 2.3, "lifetime_ps": 110, "percent_of_heat": 3.1}, {"branch": 3, "at": "q = (1/9, 0, 1/13)", "equivalent_wavevectors": 8, "frequency_cm-1": 29, "speed_km_per_s": 3.9, "lifetime_ps": 17, "percent_of_heat": 2.8}, {"branch": 2, "at": "q = (1/9, 1/9, 1/13)", "equivalent_wavevectors": 8, "frequency_cm-1": 17, "speed_km_per_s": 1.9, "lifetime_ps": 63, "percent_of_heat": 2.3}, {"branch": 2, "at": "q = (1/9, 0, 1/13)", "equivalent_wavevectors": 8, "frequency_cm-1": 17, "speed_km_per_s": 2.3, "lifetime_ps": 40, "percent_of_heat": 2.2}, {"branch": 3, "at": "q = (0, 0, 1/13)", "equivalent_wavevectors": 2, "frequency_cm-1": 22, "speed_km_per_s": 4.0, "lifetime_ps": 34, "percent_of_heat": 1.9}, {"branch": 2, "at": "q = (1/9, 0, 0)", "equivalent_wavevectors": 4, "frequency_cm-1": 11, "speed_km_per_s": 2.4, "lifetime_ps": 57, "percent_of_heat": 1.9}], "heat_capacity_weighted_anharmonic_linewidth_percent_of_frequency": 4.1, "cubic_forces_at_classical_thermal_displacements_percent_of_harmonic": 25, "four_phonon_percent_of_heat_carrying_phonons_scattering": 20, "tunnelling_percent_of_conductivity": 8}, "structure": {"cell": {"a": 7.98, "c": 4.693}, "sites": [["Cd", "4a", 0, 0, 0], ["As", "8f", 0.4397, 0.25, 0.125]], "relaxed_in": "r²SCAN+rVV10", "starting_structure": "a calculated one from the Materials Project"}, "ground_state": {"method": "r²SCAN+rVV10", "program": "dft", "energy_above_hull_meV_per_atom": 0, "magnetic_order": "none"}, "notes_on_the_results": {"notes": ["The conductivity would be 24% higher without four-phonon scattering, and unchanged in the relaxation-time approximation.", "Our own correction for the longest sound waves, which phono3py's mesh samples poorly, gives 11% of the conductivity.", "At 600 K its phonons are strongly damped. Heat then also shifts their frequencies, which is left out, and can change the value by a third or more.", "A separate calculation of its harmonic spectrum, by frozen waves, found no imaginary mode at its own wavevectors.", "The remaining notes are on the crystal's structure and ground state.", "At its size, the gap in r²SCAN+rVV10 is typically 20 to 40% too narrow, by our tests, and can be under half the real one."]}, "run_times": {"this_property": ["Drawing of randomly displaced supercells: 1 s on 4 vCPUs (Intel Xeon).", "r²SCAN+rVV10 single point, 116 runs: from 22 s (18 atoms, 12 k-points) to 4.1 min (30 atoms, 2×2×2 k-mesh) on 4 vCPUs, summing to 2.0 h.", "r²SCAN+rVV10 single point, 44 runs: from 12 s (18 atoms, 36 k-points) to 67 s (30 atoms, 12 k-points) on 16 vCPUs, summing to 20 min.", "r²SCAN DFPT permittivity and Born charges with their ground state (6 atoms, 160 k-points, 1,440-point k-mesh for the field's response in a reduced basis): 8.9 min on 4 vCPUs (AMD EPYC).", "phono3py and FourPhonon, phonon Boltzmann transport with three-phonon scattering and randomly sampled four-phonon processes, after a fit of force constants to given forces (6 atoms, 2,106 three-phonon q-points): 3.3 min on 16 vCPUs (Intel Xeon).", "Together these used 15 vCPU-hours."]}}